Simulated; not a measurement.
{"formula": "MoNi12Sn3", "space_group": "P4/mmm", "property": "magnetic moments under pressure", "method": {"name": "r²SCAN, from cells of slightly less and more volume with the shape and atoms relaxed, at 0 K", "program": "dft", "known_error": "In our tests of r²SCAN on three strongly magnetic metals, the net moment's fall with pressure was within 12% of the measured one in two of them, but three times too small in YFe₂, and in 29 crystals whose d ln m/d ln V was 1 or more, another meta-GGA found no magnetic order in half, and typically differed by a factor of two in the rest."}, "notes": ["The values leave out spin–orbit coupling."], "caution": "The crystal's structure or ground state is in some doubt; see the notes after the results.", "values": {"log_moment_slope_with_log_volume": 2.79, "hydrostatic_bulk_modulus_GPa": 198}, "structure": {"cell": {"a": 3.669, "c": 14.628}, "sites": [["Mo", "1a", 0, 0, 0], ["Ni", "1c", 0.5, 0.5, 0], ["Ni", "1d", 0.5, 0.5, 0.5], ["Ni", "2h", 0.5, 0.5, 0.2445], ["Ni", "4i", 0, 0.5, 0.1169], ["Ni", "4i", 0, 0.5, 0.373], ["Sn", "1b", 0, 0, 0.5], ["Sn", "2g", 0, 0, 0.2484]], "relaxed_in": "r²SCAN", "starting_structure": "a calculated one from the Alexandria database"}, "ground_state": {"method": "r²SCAN", "program": "dft", "energy_above_hull_meV_per_atom": 25, "magnetic_order": "ferromagnetic", "kind_of_order_is_decided_in_this_method": false}, "notes_on_the_results": {"notes": ["With 2% less and more volume (steps of 0.02 in ln V), and the shape and atoms relaxed, in the same magnetic order, the pressure changes by +4.16 and −3.76 GPa, which is a bulk modulus of 198 GPa. Each 1% of volume changes a by 0.33% and c by 0.33%.", "The integral of the spin density's size, which is 0.05 μB per atom, changes by −6.04% when squeezed and by +5.11% when stretched, so d ln m/d ln V is 2.79. The net moment changes by −0.033 and +0.025 μB per formula unit.", "The remaining notes are on the crystal's structure and ground state.", "The magnetic order is undecided, since the lowest states are too close to rank with confidence. DFT often gives a metal weak moments that the real one lacks, so this one's may not be real."]}, "run_times": {"this_property": ["r²SCAN relaxation in a fixed cell, 5 runs (16 atoms, 484 k-points, spin-polarised): from 41 s (1 step) to 1.8 min (4 steps) on 16 vCPUs (Intel Xeon), summing to 6.4 min."]}}